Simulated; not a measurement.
{"formula": "Y10IrAl3", "space_group": "P6_3/mmc", "property": "surface energy and work function", "of": {"face": "(1 0 -1 0)", "terminations": ["2 Y, with Y at 0.69 Å beneath it as cut", "Y, with 2 Al at 0.26 Å beneath it as cut"]}, "method": {"name": "r²SCAN on a slab", "program": "dft", "known_error": "In our r²SCAN tests, work functions were 0.2 eV too low on average and up to 0.7 (37 faces of 16 crystals), and five elements' mean surface energies within 21% of measurement; compounds' are untested."}, "notes": ["The surface stress is rough: in our test on one face of a metal, it went from 0.8 to 1.9 N/m with the mesh and the thickness.", "The cut breaks 19.4 Y–Y (3.51 to 3.65 Å), 15.1 Y–Al (3.06 to 3.52 Å), 4.3 Al–Al (3.27 Å) and 2.2 Y–Ir (3.47 Å) bonds per nm², for the two new faces together.", "The slab's two sides differ, so its energy and stress are their means, and any pair of numbers is in the order of the terminations.", "The slab is bare and stoichiometric. A learned potential (PET-OMat) chose its cut and starting positions, from which r²SCAN relaxed it, with its middle held. A reconstruction may have been missed, and no other thickness was tried.", "The values leave out spin–orbit coupling."], "values": {"mean_surface_energy_J_per_m2": 1.14, "work_function_eV": [2.71, 3.39], "mean_tensile_surface_stress_averaged_over_directions_N_per_m": 1.4, "outer_atoms_move_out_from_slab_middle_A": [{"Y": 0.09}, {"Y": -0.06}]}, "structure": {"cell": {"a": 9.643, "c": 9.621}, "sites": [["Y", "2a", 0, 0, 0], ["Y", "6h", 0.541, 0.082, 0.25], ["Y", "12k", 0.2074, 0.4148, 0.0597], ["Ir", "2c", "1/3", "2/3", 0.25], ["Al", "6h", 0.8871, 0.7742, 0.25]], "relaxed_in": "r²SCAN", "starting_structure": "a calculated one from the Materials Cloud three-dimensional crystals database, as copied in the data set Massive Atomic Diversity", "slab": {"atoms": 56, "thickness_A": 16.7, "surface_cell": {"a": 9.64, "b": 9.62, "gamma": 90.0}}}, "ground_state": {"method": "r²SCAN", "program": "dft", "energy_above_hull_meV_per_atom": 8, "magnetic_order": "none"}, "notes_on_the_results": {"notes": ["Another cut of this face gives 1.12 J/m²."]}, "run_times": {"this_property": ["The learned potential PET-OMat, first guess at the structure, which DFT may not use (28 atoms): 7 s on 4 vCPUs (Intel Xeon).", "The learned potential PET-OMat, screening and relaxations of candidate slabs, 3 runs (at most 112 atoms): from 76 s (1 face) to 7.2 min (13 faces) on 16 vCPUs, summing to 11 min.", "r²SCAN relaxation in a fixed cell, 7 runs (cell with vacuum): from 91 s (56 atoms, 16 k-points, 6 steps) to 5.4 min (112 atoms, 12 k-points, 8 steps) on 16 vCPUs (AMD EPYC), summing to 20 min.", "r²SCAN single point, 12 runs: from 24 s (28 atoms, 252 k-points) to 4.4 min (112 atoms, 24 k-points, cell with vacuum) on 16 vCPUs (AMD EPYC), summing to 25 min.", "Together these used 15 vCPU-hours.", "These runs were for 7 cuts of its faces together."]}}